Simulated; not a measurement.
{"material": "rutile TiO₂ with 1 Al for Ti and 1 P for Ti in 16 formula units, in the lowest arrangement found, stress-free", "wanted": "its energy against competing phases", "series": ["rutile TiO₂ with 1 Al for Ti in 16 formula units, made neutral, in the lowest arrangement found, stress-free: what makes it neutral changes", "rutile TiO₂ with 1 Al for Ti and 1 M for Ti in 16 formula units, in the lowest arrangement found, stress-free: M changes", "rutile TiO₂ with n times 1 Al for Ti and 1 P for Ti, in the lowest arrangement found, stress-free: the share changes", "rutile TiO₂ with 1 M for Ti and 1 P for Ti in 16 formula units, in the lowest arrangement found, stress-free: M changes"], "method": "Plane-wave PAW DFT in VASP 6.6.1 (a patched build, r10), at 0 K and without spin, in a neutral periodic cell, Ti₁₄AlPO₃₂. It has a cutoff of 600 eV, mostly the GW potentials, a correction for Pulay stress, and 8 k-points, moved a quarter of a step off Γ. The learned potential PET-MAD relaxed all 6 distinct arrangements of the added and missing atoms. It then searched for distortions from 190 shaken starts, and PBEsol relaxed its lowest 4 minima and went on from the lowest. The arrangements had two searches, of which the second and longer favoured symmetric ones, and replaced the first only if PBEsol put it 3 meV per formula unit lower. Each functional relaxed the atoms and the lattice itself, and went on downhill wherever a vibration at Γ was unstable, alone or with a strain, whose stiffness was taken from the learned potential. So only distortions with this cell's period were tried. Each other phase has its own search and relaxations, in a cell and on a k-mesh of its own. The α-PbO₂-type and brookite cells had no test of their vibrations in DFT. HSE06's energies are for the r²SCAN+rVV10 structures, as PBEsol's on a fine k-mesh plus the hybrid's change from it on a coarse one.", "definitions": "A formula unit is that of the undoped host, TiO₂, with its share of any added or missing atoms. Energies have no zero-point or thermal part, and no surfaces. A cell's framework is the bonds of the cations on Ti's sites, up to 1.3 times each one's mean length. The cell counts as its phase while it keeps most of the ideal framework's bonds, gains few others, and keeps roughly its shape, so it may be tilted, distorted, or rebuilt around a dopant. Coordinations are Hoppe's effective ones.", "known_errors": ["Against measurements, where the first method is judged by marks that were set beforehand.", "The enthalpy from undoped rutile to anatase, brookite and α-PbO₂-type TiO₂, in r²SCAN+rVV10, PBEsol, the LDA and HSE06: 3 changes are off by 169%, 287%, 240% and 305% of their mean size (mark 50%); the sign is right in 0, 0, 0 and 0 of 3 (mark 100%). That misses.", "Every method here puts undoped anatase, brookite and α-PbO₂-type TiO₂ below rutile, though all three are measured to lie above it.", "In four cases, finer k-meshes moved these energies by up to 1.5 meV per formula unit (6% of that difference), and HSE06's by up to 4 meV (1% of that one).", "A doped cell is one arrangement, and not an average over them. So the arrangement, and the cell's shape, can decide the sign of a change, and of a trend with the share.", "The learned potential slightly favours polar forms. Of the first 135 cells that were searched again from another seed, two ended lower, by 1 and 4 meV per formula unit. "], "the anatase phase's energy over the rutile one's, in meV per formula unit": {"r²SCAN+rVV10": 8.6, "PBEsol": -43.3, "LDA": -21.0, "HSE06": -71.0, "methods_agree_on_the_sign": "no"}, "the α-PbO₂-type phase's energy over the rutile one's, in meV per formula unit": {"r²SCAN+rVV10": -5.5, "PBEsol": -9.0, "LDA": -39.7, "HSE06": 31.3, "methods_agree_on_the_sign": "no"}, "the brookite phase's energy over the rutile one's, in meV per formula unit": {"r²SCAN+rVV10": 4.5, "PBEsol": -28.2, "LDA": -42.0, "HSE06": -2.0, "methods_agree_on_the_sign": "no"}, "changes": {"from": "rutile TiO₂, stress-free", "the anatase phase's energy over the rutile one's, in meV per formula unit": {"r²SCAN+rVV10": 12.9, "PBEsol": 19.5, "LDA": 13.6, "HSE06": 20.3, "methods_agree_on_the_sign": "yes"}, "the α-PbO₂-type phase's energy over the rutile one's, in meV per formula unit": {"r²SCAN+rVV10": 21.1, "PBEsol": 13.4, "LDA": -11.2, "HSE06": 37.5, "methods_agree_on_the_sign": "no"}, "the brookite phase's energy over the rutile one's, in meV per formula unit": {"r²SCAN+rVV10": 20.2, "PBEsol": 13.1, "LDA": -10.6, "HSE06": 38.8, "methods_agree_on_the_sign": "no"}}, "each_phase_in_r²SCAN+rVV10": {"rutile": {"space_group": "P1", "a_b_c_A": [4.604, 4.624, 2.93], "volume_per_formula_unit_A3": 31.18, "mean_bond_A_and_coordination": {"Ti": [1.939, 5.6], "Al": [1.906, 6.0], "P": [1.554, 4.0]}, "framework's_bonds": {"ideal": 96, "lost": 4, "new": 0}, "largest_shift_from_an_ideal_site_A": 0.66, "HSE06_gap_eV": 3.54}, "anatase": {"space_group": "P1", "a_b_c_A": [3.794, 3.719, 9.601], "volume_per_formula_unit_A3": 33.87, "mean_bond_A_and_coordination": {"Ti": [1.936, 5.7], "Al": [1.869, 4.9], "P": [1.549, 4.0]}, "framework's_bonds": {"ideal": 96, "lost": 3, "new": 0}, "largest_shift_from_an_ideal_site_A": 0.64, "HSE06_gap_eV": 3.66}, "α-PbO₂-type": {"space_group": "P1", "a_b_c_A": [4.491, 5.432, 4.845], "volume_per_formula_unit_A3": 29.55, "mean_bond_A_and_coordination": {"Ti": [1.937, 5.5], "P": [1.725, 5.8], "Al": [1.901, 5.9]}, "framework's_bonds": {"ideal": 96, "lost": 0, "new": 0}, "largest_shift_from_an_ideal_site_A": 0.24, "HSE06_gap_eV": 4.09}, "brookite": {"space_group": "P1", "a_b_c_A": [9.063, 5.377, 5.092], "volume_per_formula_unit_A3": 31.02, "mean_bond_A_and_coordination": {"Ti": [1.939, 5.7], "Al": [1.902, 5.9], "P": [1.725, 5.9]}, "framework's_bonds": {"ideal": 96, "lost": 0, "new": 0}, "largest_shift_from_an_ideal_site_A": 0.26, "HSE06_gap_eV": 3.84}}, "run_times": ["a search with the learned potential PET-MAD, 4 runs (48 atoms): 154 to 194 s each on 16 vCPUs (AMD EPYC, Intel Xeon).", "a search with the learned potential PET-MAD, 4 runs (48 atoms): 214 to 420 s each on 32 vCPUs (AMD EPYC, Intel Xeon).", "PBEsol relaxation in VASP, 25 runs (48 atoms): 141 to 1,288 s each on 32 vCPUs (AMD EPYC, Intel Xeon).", "PBEsol forces on displaced atoms in VASP, 46 runs (48 atoms): 1,218 to 3,412 s each on 32 vCPUs (AMD EPYC, Intel Xeon).", "r²SCAN+rVV10 relaxation in VASP, 7 runs (48 atoms): 538 to 1,587 s each on 32 vCPUs (AMD EPYC, Intel Xeon).", "PBEsol permittivity and Born charges by perturbation theory in VASP, 5 runs (48 atoms): 1,235 to 2,897 s each on 32 vCPUs (AMD EPYC, Intel Xeon).", "r²SCAN+rVV10 forces on displaced atoms in VASP, 29 runs (48 atoms): 858 to 1,910 s each on 32 vCPUs (AMD EPYC, Intel Xeon).", "r²SCAN+rVV10 relaxation under constant forces in VASP, 7 runs (48 atoms): 1,047 to 2,874 s each on 32 vCPUs (AMD EPYC, Intel Xeon).", "r²SCAN+rVV10 levels on a fine mesh in VASP (48 atoms): 1,109 s on 32 vCPUs (AMD EPYC).", "PBEsol relaxation under constant forces in VASP, 5 runs (48 atoms): 351 to 1,255 s each on 32 vCPUs (AMD EPYC, Intel Xeon).", "PBEsol levels on a fine mesh in VASP, 5 runs (48 atoms): 655 to 1,287 s each on 32 vCPUs (AMD EPYC).", "LDA relaxation in VASP, 6 runs (48 atoms): 158 to 732 s each on 32 vCPUs (AMD EPYC, Intel Xeon).", "LDA forces on displaced atoms in VASP, 19 runs (48 atoms): 157 to 3,301 s each on 32 vCPUs (AMD EPYC, Intel Xeon).", "LDA permittivity and Born charges by perturbation theory in VASP, 2 runs (48 atoms): 1,124 to 3,118 s each on 32 vCPUs (AMD EPYC).", "LDA relaxation under constant forces in VASP, 4 runs (48 atoms): 235 to 842 s each on 32 vCPUs (AMD EPYC, Intel Xeon).", "LDA levels on a fine mesh in VASP (48 atoms): 714 s on 32 vCPUs (AMD EPYC).", "HSE06 single point in VASP, 4 runs (48 atoms): 1,398 to 1,873 s each on 32 vCPUs (AMD EPYC, Intel Xeon).", "dielectric-dependent hybrid single point in VASP (48 atoms): 2,066 s on 32 vCPUs (AMD EPYC)."]}